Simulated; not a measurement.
{"formula": "Ta2C", "space_group": "P-3m1", "property": "relaxed structure and ground state", "method": {"name": "vdW-DF-cx", "program": "VASP 6.6.1", "in_general": "The crystal is relaxed with density functional theory in VASP, a plane-wave PAW code, using vdW-DF-cx, a nonlocal van der Waals functional, with spin. DFT starts from a learned potential's guess (PET-MAD or PET-OMat) where that lies near the starting structure, and from the starting structure too where the guess goes far. A few collinear magnetic orders are tried wherever a moment survives, and the relaxation keeps the starting symmetry unless such an order lowers it. All this is at 0 K, for perfectly ordered crystals, without zero-point energy, spin–orbit coupling or a Hubbard U. VASP gives the energies, forces and stresses, and our own optimiser moves the atoms and the cell, with the stress corrected for the finite cutoff."}, "values": {"volume_Å3_per_atom": 13.66, "density_g_per_cm3": 15.15, "formation_energy_eV_per_atom": -0.668, "band_gap_eV": 0.0, "magnetic_order": "none"}, "structure": {"cell": {"a": 3.099, "c": 4.927}, "sites": [["Ta", "2d", "1/3", "2/3", 0.2543], ["C", "1a", 0, 0, 0]], "relaxed_in": "vdW-DF-cx", "starting_structure": "a measured one from the Crystallography Open Database", "before_relaxation": {"space_group": "P-3m1", "cell": {"a": 3.106, "c": 4.946}, "sites": [["Ta", "2d", "1/3", "2/3", 0.252], ["C", "1a", 0, 0, 0]]}}, "measured": ["Measured at an unlisted temperature: a = 3.106 Å and c = 4.946 Å (Zeitschrift für Kristallographie - New Crystal Structures 216, 329, 2001; COD 8101059). The relaxed volume is 0.8% smaller. In the measured cell, the relaxed fractional coordinates put every atom within 0.02 Å of its measured place."], "notes_on_the_results": {"notes": ["Relaxed Ta₂C: space group P-3m1, 3 atoms in the primitive cell, 13.66 Å³ per atom, 15.15 g/cm³", "Neighbours: Ta has 3 C at 2.18 Å and 12 Ta (3 at 3.01, 3 at 3.08 and 6 at 3.10 Å). C has 6 Ta at 2.18 Å [CTa₆ octahedron].", "Formation energy: −0.668 eV per atom, from bcc Ta (space group Im-3m) and graphite (space group P6_3/mmc).", "Magnetism: no moments. No lower state came from starting with parallel spins.", "Band gap (vdW-DF-cx): none, so it is a metal. Its electrons could fill whole bands, but these overlap the next by at least 0.79 eV. The density of states at the Fermi level, averaged over about 0.1 eV, is 0.22 per eV per atom."]}, "run_times": {"this_calculation": ["VASP, vdW-DF-cx single point, 3 runs (3 atoms, light settings): from 16 s (700 k-points) to 28 s (700 k-points, spin-polarised) on 16 vCPUs (AMD EPYC), summing to 65 s.", "The learned potential PET-OMat, finite-difference Hessian to precondition DFT's relaxation, 2 runs (3 atoms): 7 to 8 s each on 4 vCPUs (AMD EPYC).", "VASP, vdW-DF-cx relaxation, 2 runs (3 atoms): 48 s (450 k-points, 4 steps) and 1.8 min (3,179 k-points, 3 steps) on 16 vCPUs (AMD EPYC).", "VASP, vdW-DF-cx single point with band energies (3 atoms, 1,352 k-points, bands at 349 k-points): 40 s on 16 vCPUs (AMD EPYC).", "Together these used 70 vCPU-minutes."]}}